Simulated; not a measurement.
{"formula": "Ba3MnO5", "space_group": "I4/mcm", "property": "phonon spectrum", "method": {"name": "harmonic phonons by finite displacements in r²SCAN+U", "program": "Our DFT code for the forces and phonopy 4.13 for the interpolation, with our own scripts for the force constants and sums", "known_error": "In our tests of r²SCAN, 11 of 136 crystals with a measured structure had an imaginary mode, and in 7 crystals whose lowest mode was at 20i to 73i cm⁻¹, VASP's lay within 9 cm⁻¹ of it."}, "notes": ["The force constants are from frozen waves at 4 distinct wavevectors, on a superlattice that is at least 14 Å across.", "The LO–TO splitting is from Born charges and ε∞ found by perturbation theory in our DFT code with PBEsol+U, on the crystal as relaxed in PBEsol+U, with a U of 3.9 eV on Mn, so the longitudinal modes and the highest frequency are less sure than the rest.", "The optical frequencies at Γ are without the shift of the longitudinal modes.", "The zone's boundary is listed only where a wave doubles the cell.", "The dispersion's lines are in the reciprocal axes of the conventional cell, and run from Γ up to the wave that doubles the primitive cell. A point with * is interpolated, which is least sure for the lowest branches, and can make a real mode imaginary. At ζ = 0 the longitudinal modes have their shift for that direction.", "A negative frequency is an imaginary one.", "Wavevectors q are in the reciprocal axes of the conventional cell.", "The remaining notes are on the crystal's structure and ground state.", "In our tests on oxides, the gap in r²SCAN with a U missed measured ones by 0.5 eV on average, and was about as often too wide as too narrow.", "r²SCAN+U can choose the wrong magnetic order, or give one to a crystal that really has none."], "caution": "Some of these results are doubtful; see the notes after them.", "values": {"has_imaginary_modes": true, "most_imaginary_frequency_cm-1": -104, "most_imaginary_at": "q = (0, 0, 1)", "highest_frequency_cm-1": 785, "optical_frequencies_at_gamma_cm-1": [-93, 31, 50, 50, 66, 66, 76, 80, 80, 100, 112, 114, 120, 120, 121, 127, 128, 134, 134, 136, 136, 140, 140, 144, 174, 174, 175, 180, 193, 217, 230, 230, 250, 250, 251, 251, 306, 314, 359, 359, 365, 368, 404, 597, 597, 615, 615, 718, 718, 720, 724], "highest_longitudinal_frequency_at_gamma_cm-1": 772, "frequencies_at_zone_boundary_cm-1": {"q = (0, 0, 1)": [-104, 53, 53, 57, 57, 57, 63, 63, 75, 77, 97, 101, 103, 103, 116, 121, 121, 127, 127, 130, 130, 135, 135, 135, 151, 163, 173, 173, 178, 202, 205, 213, 220, 230, 230, 235, 235, 258, 258, 271, 335, 350, 350, 360, 377, 379, 583, 583, 626, 626, 714, 721, 724, 785], "q = (1/2, 1/2, 0)": [-90, -10, 47, 52, 62, 62, 70, 81, 86, 86, 91, 93, 101, 112, 113, 116, 116, 122, 128, 129, 134, 134, 135, 142, 154, 166, 173, 175, 176, 179, 188, 198, 200, 219, 235, 263, 264, 269, 270, 278, 314, 325, 342, 375, 377, 421, 583, 610, 616, 647, 714, 715, 724, 750], "q = (1/2, 0, 1/2)": [-39, -39, 46, 46, 54, 54, 72, 72, 74, 74, 94, 94, 101, 101, 109, 109, 121, 121, 130, 130, 141, 141, 150, 150, 154, 154, 164, 164, 173, 173, 188, 188, 223, 223, 241, 241, 264, 264, 302, 302, 336, 336, 349, 349, 381, 381, 594, 594, 635, 635, 718, 718, 740, 740]}, "dispersion_cm-1": {"(ζ, 0, 0)": {"ζ = 0": [-93, 0, 0, 0, 31, 50, 50, 66, 75, 76, 80, 80, 100, 112, 114, 120, 121, 122, 127, 128, 134, 136, 136, 139, 140, 144, 174, 174, 175, 180, 182, 193, 217, 229, 234, 250, 250, 251, 306, 314, 330, 359, 364, 365, 368, 404, 597, 597, 615, 671, 718, 718, 720, 724], "ζ = 1/2*": [-91, 46, 46, 52, 57, 62, 68, 74, 74, 79, 87, 97, 100, 103, 106, 108, 112, 129, 130, 131, 133, 145, 146, 155, 156, 156, 161, 171, 172, 175, 182, 193, 219, 229, 241, 242, 253, 276, 301, 303, 327, 339, 346, 364, 372, 384, 590, 600, 624, 652, 717, 719, 723, 749], "ζ = 1": [-104, 53, 53, 57, 57, 57, 63, 63, 75, 77, 97, 101, 103, 103, 116, 121, 121, 127, 127, 130, 130, 135, 135, 135, 151, 163, 173, 173, 178, 202, 205, 213, 220, 230, 230, 235, 235, 258, 258, 271, 335, 350, 350, 360, 377, 379, 583, 583, 626, 626, 714, 721, 724, 785]}, "(ζ, ζ, 0)": {"ζ = 0": [-93, 0, 0, 0, 31, 50, 50, 66, 75, 76, 80, 80, 100, 112, 114, 120, 121, 122, 127, 128, 134, 136, 136, 139, 140, 144, 174, 174, 175, 180, 182, 193, 217, 229, 234, 250, 250, 251, 306, 314, 330, 359, 364, 365, 368, 404, 597, 597, 615, 671, 718, 718, 720, 724], "ζ = 1/4*": [-89, 37, 41, 41, 51, 57, 58, 65, 69, 85, 86, 95, 104, 106, 114, 115, 119, 120, 122, 133, 135, 136, 139, 143, 158, 159, 161, 174, 177, 178, 184, 188, 206, 233, 242, 242, 249, 264, 293, 320, 326, 329, 346, 370, 379, 410, 591, 604, 616, 658, 717, 717, 722, 739], "ζ = 1/2": [-90, -10, 47, 52, 62, 62, 70, 81, 86, 86, 91, 93, 101, 112, 113, 116, 116, 122, 128, 129, 134, 134, 135, 142, 154, 166, 173, 175, 176, 179, 188, 198, 200, 219, 235, 263, 264, 269, 270, 278, 314, 325, 342, 375, 377, 421, 583, 610, 616, 647, 714, 715, 724, 750]}, "(0, 0, ζ)": {"ζ = 0": [0, 0, 0, 31, 50, 50, 55, 66, 66, 76, 80, 80, 100, 112, 114, 120, 120, 121, 127, 128, 134, 134, 136, 136, 140, 140, 145, 174, 174, 180, 193, 217, 229, 229, 250, 250, 251, 251, 257, 306, 314, 359, 359, 368, 368, 404, 597, 597, 615, 615, 718, 718, 724, 772], "ζ = 1/2*": [-47, 33, 33, 55, 55, 59, 60, 65, 65, 76, 81, 91, 91, 98, 115, 122, 122, 127, 127, 131, 134, 134, 139, 139, 144, 146, 167, 175, 175, 188, 188, 215, 226, 226, 242, 242, 245, 257, 257, 291, 322, 355, 355, 363, 374, 393, 588, 588, 622, 622, 716, 719, 725, 779], "ζ = 1": [-104, 53, 53, 57, 57, 57, 63, 63, 75, 77, 97, 101, 103, 103, 116, 121, 121, 127, 127, 130, 130, 135, 135, 135, 151, 163, 173, 173, 178, 202, 205, 213, 220, 230, 230, 235, 235, 258, 258, 271, 335, 350, 350, 360, 377, 379, 583, 583, 626, 626, 714, 721, 724, 785]}}, "density_of_states": {"bin_width_cm-1": 40, "percent_of_modes": [2, 13, 13, 17, 11, 6, 7, 3, 6, 4, 1, 0, 0, 0, 3, 3, 1, 4, 3, 0], "percent_imaginary": 2.3}, "mean_frequency_cm-1": null, "zero_point_energy_meV_per_atom": null, "vibrational_entropy_J_per_K_mol_atoms": null, "isochoric_heat_capacity_J_per_K_mol_atoms": null}, "structure": {"cell": {"a": 7.225, "c": 11.944}, "sites": [["Ba", "4a", 0, 0, 0.25], ["Ba", "8h", 0.1776, 0.6776, 0], ["Mn", "4b", 0, 0.5, 0.25], ["O", "4c", 0, 0, 0], ["O", "16l", 0.1305, 0.6305, 0.3481]], "relaxed_in": "r²SCAN+U (U = 1.7 eV on Mn)", "starting_structure": "a calculated one from the Materials Project"}, "ground_state": {"method": "r²SCAN+U", "program": "our DFT code", "energy_above_hull_meV_per_atom": 52, "magnetic_order": "antiferromagnetic"}, "notes_on_the_results": {"notes": ["There are imaginary modes at 4 of the 4 wavevectors that were calculated. The lowest calculated mode is 104i cm⁻¹ at the zone-boundary point q = (0, 0, 1). It has 80% of its kinetic energy on O and 20% on Ba. O moves furthest. So the crystal would distort at 0 K, unless zero-point motion prevents it. Heat can make such a structure stable, which harmonic phonons can't show.", "The sums over the modes don't count as values, since they need every mode to be real. With every imaginary mode, which is 2.3% of all, taken as a real one of the same size, the sums over the zone give a mean frequency of 245 cm⁻¹, a zero-point energy of 45.5 meV per atom, and at 298 K an entropy of 30.7 and a heat capacity of 21.4 J/(K·mol of atoms). The lowest gap in the spectrum runs from 421 to 583 cm⁻¹.", "The forces are those of its calculated antiferromagnetic order at 0 K."]}, "run_times": {"this_property": ["Our DFT code, r²SCAN+U single point (18 atoms, 128 k-points, spin-polarised): 1.7 min on 4 vCPUs (Intel Xeon).", "Our DFT code, r²SCAN+U single point, 41 runs (spin-polarised): from 24 s (18 atoms, 128 k-points) to 4.8 min (36 atoms, 64 k-points) on 16 vCPUs, summing to 99 min.", "Our DFT code, PBEsol+U single point, 5 runs (18 atoms, spin-polarised): from 10 s (32 k-points) to 28 s (128 k-points) on 4 vCPUs, summing to 75 s.", "Our DFT code, PBEsol+U search for the lowest filling of the orbitals, 2 runs (18 atoms, 2×2×2 k-mesh, spin-polarised, light settings): 4 to 11 s each on 4 vCPUs.", "Our DFT code, PBEsol+U relaxation (18 atoms, 32 k-points, spin-polarised, 6 steps): 33 s on 4 vCPUs (Intel Xeon 6975P-C).", "Our DFT code, PBEsol+U single point with band energies, 5 runs (18 atoms, 128 k-points, spin-polarised): from 22 s (bands at 9 k-points) to 41 s (bands at 10 k-points) on 4 vCPUs, summing to 2.8 min.", "Our DFT code, PBEsol+U DFPT permittivity and Born charges with their ground state (18 atoms, 75 k-points, further k-points of its own for the field's response, spin-polarised): 70 s on 4 vCPUs (AMD EPYC 9R45).", "phonopy, phonon spectrum and thermal properties from given force constants (18 atoms): 4 s on 4 vCPUs (AMD EPYC).", "phonopy, phonon density of states from given force constants (18 atoms): 3 s on 4 vCPUs (AMD EPYC).", "phonopy, phonon dispersion from given force constants (18 atoms): 2 s on 4 vCPUs (AMD EPYC).", "Together these used 27 vCPU-hours."]}}